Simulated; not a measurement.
{"formula": "Mg2IrAg2", "space_group": "I4/mmm", "property": "optical response and colour of a metal", "method": {"name": "r²SCAN", "program": "dft", "known_error": "In our tests on 21 metals, its reflectance near 633 nm missed the measured one by 4 percentage points in the median, but by 19 to 28 in copper, TiN and AuAl₂, and in an earlier test by 38 in VN."}, "notes": ["The spectrum is that of independent particles, without local fields or spin–orbit coupling. The free electrons' damping isn't calculated, but taken as 0.1 eV. The transitions between bands are smeared by 0.1 eV, and their lifetimes, which would smooth peaks and dips, are left out.", "A reflectance is a flat surface's at normal incidence, and the colour is that of its mirror reflection in daylight. They and ε are means over polarisations. The film is free-standing and has that mean ε, and the sunlight is AM1.5G. The sphere is far smaller than the wavelength, and a value for a range is a mean over photon energy.", "r²SCAN puts the filled d bands of Ag too high, so any transitions from them begin too low, in a true metal by some tenths of an eV.", "The lowest plasmon is taken as the first energy at which ε₁ rises through zero with an ε₂ under 2, or under 5 if that zero is sharp."], "structure": {"cell": {"a": 3.17, "c": 16.371}, "sites": [["Mg", "4e", 0, 0, 0.4112], ["Ir", "2a", 0, 0, 0], ["Ag", "4e", 0, 0, 0.1954]], "relaxed_in": "r²SCAN", "starting_structure": "a guess, made by putting other elements into another crystal's structure, and relaxing or resizing it with learned potentials"}, "values": {"unscreened_plasma_energy_of_free_electrons_eV": 6.19, "least_unscreened_plasma_energy_over_polarisations_eV": 6.01, "polarisation_of_plasmon_and_onset": "none, as they are those of the mean ε", "lowest_plasmon_eV": null, "interband_onset_eV": null, "reflectance_percent": {"450 nm": 50, "550 nm": 64, "633 nm": 72, "650 nm": 73}, "permittivity_at_633_nm": {"ε1": -14, "ε2": 13}, "interband_ε2": {"0.5 eV": 40, "0.75 eV": 23, "1 eV": 27, "1.25 eV": 26, "1.5 eV": 27, "2 eV": 12, "3 eV": 8.3, "5 eV": 4.3}, "plasmonic_quality_−ε1/ε2_at_633_nm": 1.0, "colour_CIELAB": {"L*": 85, "a*": 1, "b*": 12, "C*": 12}, "sunlight_absorbed_by_an_opaque_piece_percent": 31, "daylight_through_a_10_nm_film_percent": 35, "width_of_hyperbolic_range_eV": 0.0, "absorption_of_a_small_sphere_in_water_um2_per_um3": {"400 to 700 nm": 25, "700 to 1350 nm": 4.3}, "mean_interband_ε2_from_800_to_2500_nm": 27}, "ground_state": {"method": "r²SCAN", "program": "dft", "energy_above_hull_meV_per_atom": 4, "magnetic_order": "none"}, "notes_on_the_results": {"notes": ["The free electrons' plasma energy is 6.19 eV (6.0 across c and 6.5 along c). The mean ε₁ first rises through zero at 7.06 eV, but with an ε₂ of 2.9 that is too damped to count as a plasmon. With such a loss a zero counts only if its width is under a fifth of its energy, and this one's width is 4.58 eV. The mean ε has no plasmon up to 24 eV.", "The mean ε₂ of the transitions between bands is already over 1 at 0.3 eV, the lowest energy that is looked at, so no onset is given.", "At 633 nm, depending on the polarisation, it reflects 71% across c and 74% along c, a contrast of 3 points.", "The absorption of a small sphere of it in water has no strong, clear peak between 0.5 and 5 eV, but rises to 96 μm² per μm³ by 5 eV. The sphere's plasmon needs ε₁ near −3.5 and a small ε₂.", "From 6.95 eV to 7.45 eV, ε₁ is negative for one polarisation and positive for another, and that is the widest of several such stretches. But to count as hyperbolic it has to be larger in size than ε₂ in both, and no such range is 0.05 eV wide. Within that stretch it comes nearest at 7.02 eV, where ε is −0.15 + 3.1i across c and 0.14 + 2.4i along c."]}, "run_times": {"this_property": ["r²SCAN single point with independent-particle optics (5 atoms, 800 k-points, 400-point k-mesh for the optics, 70 bands, k·p interpolation between the k-points): 38 s on 4 vCPUs (AMD EPYC)."]}}